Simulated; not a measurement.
{"formula": "Y6As3P2Te", "space_group": "C2/m", "property": "plasma frequency and Fermi velocity", "method": {"name": "r²SCAN", "program": "The DFT code and BoltzTraP2 26.3.1", "known_error": "In our tests on 28 metals, its plasma frequencies missed the measured ones by 13% in the median and were mostly too high, most of all in the magnets Fe and FeSn, at 1.7 and 2.6 times the measured."}, "notes": ["BoltzTraP2 interpolated the bands from 205 irreducible k-points. The sums over the Fermi surface are at 300 K, without spin–orbit coupling. The plasma frequency is Drude's, unscreened. All electrons are taken to have one mean free path λ, which isn't calculated. Correlations that make electrons heavier are left out."], "values": {"plasma_frequency_eV": 3.17, "rms_fermi_velocity_1e5_m_per_s": 7.51, "resistivity_times_mean_free_path_1e-16_ohm_m2": 38.0, "lowest_plasma_frequency_eV": 2.73, "highest_plasma_frequency_eV": 3.51, "resistivity_times_mean_free_path_along_best_axis_1e-16_ohm_m2": 32.2, "resistivity_times_mean_free_path_along_worst_axis_1e-16_ohm_m2": 49.0}, "structure": {"cell": {"a": 17.948, "b": 4.119, "c": 8.273, "beta": 103.12}, "sites": [["Y", "4i", 0.1695, 0, 0.0802], ["Y", "4i", 0.1748, 0, 0.5939], ["Y", "4i", 0.4966, 0, 0.2296], ["As", "2a", 0, 0, 0], ["As", "4i", 0.3365, 0, 0.6672], ["P", "4i", 0.3327, 0, 0.1658], ["Te", "2c", 0, 0, 0.5]], "relaxed_in": "r²SCAN", "starting_structure": "a calculated one from the Alexandria database"}, "ground_state": {"method": "r²SCAN", "program": "dft", "energy_above_hull_meV_per_atom": 22, "magnetic_order": "none"}, "notes_on_the_results": {"notes": ["The plasma frequency is 3.51 eV along b, 3.21 normal to the ab plane and 2.73 along a, with a root mean square of 3.17. On their own k-mesh, these sums have 0.17 states per eV and atom at the Fermi level.", "The resistivity times λ is 32.2 × 10⁻¹⁶ Ω m² along b, 36.2 at 3° from the normal to the ab plane and 49.0 at 3° from a, with a harmonic mean of 38.0."]}, "run_times": {"this_property": ["r²SCAN single point with band energies, 3 runs (12 atoms, 160 k-points): from 12 s (bands at 82 k-points) to 23 s (bands at 320 k-points) on 16 vCPUs (AMD EPYC), summing to 50 s.", "BoltzTraP2, band interpolation and Boltzmann transport, 2 runs (12 atoms, 2 bands): 4 s (82 irreducible k-points) and 4 s (205 irreducible k-points) on 4 vCPUs (AMD EPYC).", "Together these used 14 vCPU-minutes."]}}